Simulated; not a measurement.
{"formula": "MnIn2SnCl6", "space_group": "R-3", "property": "orbital make-up of the electronic states", "method": {"name": "r²SCAN+U+rVV10 (U = 1.7 eV on Mn), with Löwdin's projections of the states", "program": "our DFT code", "known_error": "In our tests on eleven compounds of Cr to Ni, VASP's U, which acts on other orbitals than our DFT code's, gave the d states 1 to 9 points more of the valence edge, in one made the lowest empty state another band's, and moved the d states' centre up by up to 0.4 eV and the anion's p down by up to 0.6 in the five where those were compared, while another choice of orbitals often changes a share by 10 to 60% of itself."}, "notes": ["Our DFT code projects the states on free atoms' orbitals, made orthogonal by Löwdin's method, and our own script averages over energy, so counts and shares are approximate.", "A shell's centre is the mean energy of the middle 80% of its filled states, over all its element's atoms, and its marks are the means around their 10% and 90% points. Its count includes its share of the bonds, so a formally empty shell has one too.", "Energies are from the valence-band top, and states are counted down to −12 eV, or −17 for In 5s, In 5p, Sn 5s, Sn 5p and Cl 3p. A shell may have gaps between its marks, so its centre is a mean and needn't be a level. Weight in a distant band can pull a mark far out, and the centre too.", "The U lowers the filled states of the shell that it acts on and raises the empty ones, so these figures depend on its size.", "The shares of the highest filled and the lowest empty state are means over any states that are degenerate with them. Those within 0.3 eV can differ, since a flatter band nearby can outweigh that state.", "The rest of the states lies in shells that aren't named, such as most elements' outer s, or in no orbital, as between the atoms. Most metals' empty p shells aren't projected on, so their neighbours' counts and shares take in part of that weight.", "These states are calculated without spin–orbit coupling, which would split In 5p and Sn 5p.", "The remaining notes are on the crystal's structure and ground state.", "In our tests on five chlorides and bromides, the gap in r²SCAN with a U was up to 1.5 eV too narrow.", "r²SCAN+U+rVV10 can choose the wrong magnetic order, or give one to a crystal that really has none."], "values": {"filled_shells": {"Mn 3d": {"electrons_per_atom": 5.2, "centre_eV": -3.36, "lower_mark_eV": -4.7, "upper_mark_eV": -1.3}, "In 5s": {"electrons_per_atom": 2.0, "centre_eV": -2.11, "lower_mark_eV": -4.6, "upper_mark_eV": -0.5}, "In 5p": {"electrons_per_atom": 0.7, "centre_eV": null, "lower_mark_eV": null, "upper_mark_eV": -1.8}, "Sn 5s": {"electrons_per_atom": 1.9, "centre_eV": -4.73, "lower_mark_eV": -7.7, "upper_mark_eV": -0.3}, "Sn 5p": {"electrons_per_atom": 1.3, "centre_eV": null, "lower_mark_eV": null, "upper_mark_eV": -2.2}, "Cl 3p": {"electrons_per_atom": 5.5, "centre_eV": -2.91, "lower_mark_eV": -4.6, "upper_mark_eV": -1.3}}, "shares_within_0.3_eV_of_the_valence_band_top_percent": {"Cl 3p": 57, "Sn 5s": 23, "Mn 3d": 14, "In 5s": 3, "Sn 5p": 1, "the rest": 2}, "shares_within_0.3_eV_of_the_conduction_band_bottom_percent": {"Sn 5p": 42, "In 5p": 28, "Cl 3p": 9, "Mn 3d": 6, "In 5s": 3, "the rest": 13}, "shares_of_the_highest_filled_state_percent": {"Cl 3p": 58, "Sn 5s": 22, "Mn 3d": 12, "In 5s": 3, "Sn 5p": 1, "the rest": 2}, "shares_of_the_lowest_empty_state_percent": {"Sn 5p": 38, "In 5p": 32, "Cl 3p": 7, "Mn 3d": 5, "In 5s": 4, "the rest": 14}}, "structure": {"cell": {"a": 7.529, "c": 17.043}, "sites": [["Mn", "3a", 0, 0, 0], ["In", "6c", 0, 0, 0.2334], ["Sn", "3b", 0, 0, 0.5], ["Cl", "18f", 0.0319, 0.4383, 0.7526]], "relaxed_in": "r²SCAN+U+rVV10 (U = 1.7 eV on Mn)", "starting_structure": "a calculated one from the Alexandria database"}, "ground_state": {"method": "r²SCAN+U+rVV10", "program": "our DFT code", "energy_above_hull_meV_per_atom": 65, "magnetic_order": "antiferromagnetic"}, "notes_on_the_results": {"notes": ["Part of In 5p lies far down, among the s bands, which pull its lower mark down to −15.3 eV, and can pull its centre too, which comes out at −5.22 eV, so neither is given as a value.", "Part of Sn 5p lies far down, among the s bands, which pull its lower mark down to −15.1 eV, and can pull its centre too, which comes out at −5.64 eV, so neither is given as a value."]}, "run_times": {"this_property": ["Our DFT code, r²SCAN+U+rVV10 single point with density of states (20 atoms, 48 k-points, 405-point k-mesh for the density of states, spin-polarised): 5.2 min on 16 vCPUs (Intel Xeon)."]}}